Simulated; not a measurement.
{"formula": "C16H16N2O4S", "space_group": "P2_1", "property": "effective masses", "method": {"name": "r²SCAN+rVV10 without spin–orbit coupling or phonons, as the bare bands' conductivity masses, averaged over each edge's carriers at 300 K", "program": "The DFT code and BoltzTraP2 26.3.1"}, "notes": ["A carrier's mass is the harmonic mean over directions.", "The distance to the next band is the least at one k-point, among the states within 0.1 eV of the edge.", "Values are capped at 50 mₑ. A heavier mass is only rough, and the interpolation's noise can make it far too light.", "Coordinates of k are in the reciprocal axes of the conventional cell.", "The remaining notes are on the crystal's structure and ground state.", "In a crystal of molecules, the gap in r²SCAN+rVV10 was typically 35 to 45% narrower than by G₀W₀ in our tests."], "values": {"electron_mass_mₑ": 6.0, "electron_masses_by_direction_mₑ": {"along a": 3.7, "along b": 4.4, "normal to the ab plane": "over 50"}, "electron_density_of_states_mass_mₑ": 6.4, "effective_density_of_conduction_states_at_300_K_per_cm3": 4.1e+20, "conduction_bottom_at": "near k = (0.43, 0, −0.14)", "distance_to_the_next_conduction_band_eV": 0.0, "hole_mass_mₑ": 5.3, "hole_masses_by_direction_mₑ": {"along a": 2.9, "along b": 4.5, "normal to the ab plane": "over 50"}, "hole_density_of_states_mass_mₑ": 5.0, "effective_density_of_valence_states_at_300_K_per_cm3": 2.8e+20, "valence_top_at": "Γ", "distance_to_the_next_valence_band_eV": 0.0}, "structure": {"cell": {"a": 5.33, "b": 7.894, "c": 17.367, "beta": 95.68}, "sites": [["C", "2a", 0.0049, 0, 0.2418], ["C", "2a", 0.0432, 0.5021, 0.4654], ["C", "2a", 0.0443, 0.325, 0.7275], ["C", "2a", 0.0951, 0.0459, 0.8718], ["C", "2a", 0.0996, 0.7425, 0.8649], ["C", "2a", 0.1022, 0.2304, 0.0902], ["C", "2a", 0.101, 0.5043, 0.5453], ["C", "2a", 0.1131, 0.5325, 0.0865], ["C", "2a", 0.15, 0.5668, 0.3302], ["C", "2a", 0.2029, 0.5795, 0.4172], ["C", "2a", 0.2027, 0.898, 0.8474], ["C", "2a", 0.21, 0.3776, 0.0654], ["C", "2a", 0.3183, 0.5849, 0.5779], ["C", "2a", 0.3325, 0.4447, 0.2969], ["C", "2a", 0.4199, 0.661, 0.45], ["C", "2a", 0.4766, 0.664, 0.5297], ["H", "2a", 0.0256, 0.9415, 0.4186], ["H", "2a", -0.0069, 0.0942, 0.2877], ["H", "2a", 0.0433, 0.0227, 0.6837], ["H", "2a", 0.1266, 0.9385, 0.5592], ["H", "2a", 0.1694, 0.1686, 0.8584], ["H", "2a", 0.1866, 0.0126, 0.2183], ["H", "2a", 0.1775, 0.1082, 0.0757], ["H", "2a", 0.2871, 0.4297, 0.2347], ["H", "2a", 0.336, 0.7797, 0.2847], ["H", "2a", 0.3226, 0.3203, 0.3236], ["H", "2a", 0.3632, 0.9012, 0.8139], ["H", "2a", 0.3686, 0.373, 0.0312], ["H", "2a", 0.3657, 0.5852, 0.6402], ["H", "2a", 0.3531, 0.2275, 0.4463], ["H", "2a", 0.4528, 0.2214, 0.5867], ["H", "2a", 0.5256, 0.4911, 0.3082], ["O", "2a", 0.1756, 0.8214, 0.0929], ["O", "2a", 0.261, 0.2743, 0.7218], ["O", "2a", 0.4153, 0.6729, 0.0251], ["O", "2a", 0.4628, 0.6186, 0.7897], ["N", "2a", 0.1631, 0.7324, 0.2927], ["N", "2a", 0.2425, 0.6861, 0.0665], ["S", "2a", 0.2506, 0.5555, 0.8318]], "relaxed_in": "r²SCAN+rVV10", "starting_structure": "a measured one from the Crystallography Open Database"}, "ground_state": {"method": "r²SCAN+rVV10", "program": "dft", "energy_above_hull_meV_per_atom": 293, "magnetic_order": "none"}, "notes_on_the_results": {"notes": ["Electrons, whose edge lies at a point near k = (0.43, 0, −0.14): 3.73 mₑ along a, 4.38 along b and over 16000 normal to the ab plane, with a harmonic mean of 6.04. Their density-of-states mass, with all bands and valleys, is 6.44 mₑ. At the edge's own wavevector, the next band lies 0.04 eV higher. Among the states within 0.1 eV of the edge, that vertical distance falls to zero.", "Holes, whose edge lies at Γ: 2.87 mₑ along a, 4.55 along b and 1800 normal to the ab plane, with a harmonic mean of 5.28. Their density-of-states mass, with all bands and valleys, is 4.97 mₑ. At the edge's own wavevector, the next band lies 0.10 eV lower. Among the states within 0.1 eV of the edge, that vertical distance falls to zero."], "on_the_method": {"known_error": "We have no test on crystals of molecules or on bands as narrow as its electrons' and holes', whose masses depend strongly on the functional, and whose real carriers often hop as small polarons."}}, "run_times": {"this_property": ["r²SCAN+rVV10 single point with band energies, 6 runs (78 atoms, 12 k-points): from 20 s (bands at 1 k-point) to 5.3 min (bands at 320 k-points) on 16 vCPUs, summing to 13 min.", "BoltzTraP2, band interpolation and Boltzmann transport (78 atoms, 8 bands, 325 irreducible k-points): 3 s on 4 vCPUs (Intel Xeon).", "Together these used 3.5 vCPU-hours."]}}